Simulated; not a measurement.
{"formula": "YCuSnSe3", "space_group": "Cmcm", "property": "refractive index and optical absorption", "method": {"name": "r²SCAN by independent particles, moved to HSE06's gap, without excitons, local fields, phonons or spin–orbit coupling", "program": "dft", "known_error": "In our tests on 54 crystals with direct gaps over 1.2 eV, it missed the refractive index measured below the gap by 3% on average, while Abbe numbers were about a quarter too high, and absorption near the edge was often only half the measured."}, "notes": ["The onsets share the error of HSE06's gap. In our tests on 80 compounds of Cu or Ag, HSE06 missed the measured gap by 0.35 eV on average, and was usually too narrow.", "Coordinates of k are in the reciprocal axes of the conventional cell.", "The remaining notes are on the crystal's structure and ground state.", "r²SCAN puts Cu's and Ag's filled d levels too high, so such a compound's gap is typically 0.6 to 1.1 eV too narrow, and can close."], "caution": "Some of these results are doubtful; see the notes after them.", "structure": {"cell": {"a": 4.017, "b": 13.418, "c": 10.585}, "sites": [["Y", "4a", 0, 0, 0], ["Cu", "4c", 0, 0.4715, 0.25], ["Sn", "4c", 0, 0.7622, 0.25], ["Se", "4c", 0, 0.0823, 0.25], ["Se", "8f", 0, 0.3582, 0.0697]], "relaxed_in": "r²SCAN", "starting_structure": "a calculated one from the Open Quantum Materials Database"}, "values": {"refractive_index_at_long_wavelengths": 3.18, "electronic_permittivity": 10.1, "refractive_index_at_589_nm": 3.78, "refractive_index_at_589_nm_by_polarisation": {"along a": 3.99, "along b": 3.75, "along c": 3.6}, "birefringence_at_long_wavelengths": 0.232, "birefringence_at_589_nm": 0.389, "abbe_number": null, "onset_of_direct_absorption_at_1_per_μm_eV": 2.14, "onset_above_band_gap_eV": 0.47, "onset_of_direct_absorption_at_10_per_μm_eV": 2.63, "direct_absorption_at_589_nm_per_μm": 0.82, "efficiency_of_an_ideal_solar_cell_0.5_μm_thick_by_direct_absorption_percent": 15.1}, "ground_state": {"method": "r²SCAN", "program": "dft", "energy_above_hull_meV_per_atom": 47, "magnetic_order": "none"}, "notes_on_the_results": {"notes": ["Every transition is moved up by 0.52 eV, which makes the least direct gap 2.03 eV, as in HSE06. The band gap in HSE06 is 1.67 eV, and without phonons nothing is absorbed between the two.", "The transition across r²SCAN's least direct gap, at the zone-boundary point k = (0, 1, 0), is weak: its Kane energy 2|p|²/m is 0.53 eV, as a mean over polarisations (1.6 along a, 0.00 along b and 0.00 along c). The first transition at that point whose mean Kane energy is 1 eV or more lies 0.73 eV higher.", "Some polarisation reaches 1 per μm at 2.05 eV, and at 2.25 eV all of them do, a spread of 0.20 eV. By axis, it is first reached at 2.05 eV along a, 2.21 eV along b and 2.25 eV along c.", "Up to 9 eV, the mean ε₂, smoothed, has a peak of 21 at 3.5 eV.", "Light of 589 nm lies above the direct gap, so the index there is the real part of a complex one, which we haven't tested and which can change fast with the wavelength. The mean index rises by 0.6011 from 656 to 486 nm, for an Abbe number of 4.6, which doesn't count, since the crystal absorbs at or near those wavelengths.", "Sunlight (AM1.5G) offers 23.3 mA/cm² above the band gap of 1.67 eV, of which a film 500 nm thick on a mirror, with no reflection at its front, absorbs 12.1 by direct transitions. With only the radiative loss of a perfect absorber with that gap, a film's efficiency would be 15.1%. With so indirect a gap a real film also absorbs with a phonon's help, as silicon does, and could be far more efficient.", "Spin–orbit coupling, which is left out, narrows the least direct gap by 0.06 eV, and may move the onsets by as much."]}, "run_times": {"this_property": ["HSE06 single point with band energies (12 atoms, 81 k-points, bands at 9 k-points): 60 s on 16 vCPUs (AMD EPYC).", "r²SCAN single point with independent-particle optics, 2 runs (12 atoms, 81 k-points): 21 s (1 k-point for the optics, 31 empty bands) and 9.3 min (63 empty bands) on 4 vCPUs (AMD EPYC).", "Together these used 55 vCPU-minutes."]}}